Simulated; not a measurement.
{"formula": "Rb2KFeF6", "space_group": "Fm-3m", "property": "refractive index and optical absorption", "method": {"name": "r²SCAN+U by independent particles, moved to HSE06's gap, without excitons, local fields, phonons or spin–orbit coupling", "program": "dft", "known_error": "We have no test on magnets, and in our tests on 54 other crystals with direct gaps over 1.2 eV, it missed the refractive index measured below the gap by 3% on average."}, "notes": ["In a magnet one shift for all transitions is crude, and those within an ion's own shell, which colour many such crystals, are missing.", "The onsets share the error of HSE06's gap. In our tests on 44 magnetic insulators of 3d metals, HSE06 missed the measured gap, mostly an edge of absorption, by 0.7 eV on average, and was usually too wide.", "The remaining notes are on the crystal's structure and ground state.", "In our tests on five chlorides and bromides, the gap in r²SCAN with a U was up to 1.5 eV too narrow. We have tested no fluoride, whose gap may be several eV too narrow.", "r²SCAN+U can choose the wrong magnetic order, or give one to a crystal that really has none."], "caution": "The crystal's structure or ground state is in some doubt; see the notes after the results.", "structure": {"cell": {"a": 8.872}, "sites": [["Rb", "8c", 0.25, 0.25, 0.25], ["K", "4a", 0, 0, 0], ["Fe", "4b", 0.5, 0.5, 0.5], ["F", "24e", 0.2814, 0, 0]], "relaxed_in": "r²SCAN+U (U = 2.5 eV on Fe)", "starting_structure": "a measured one from the Crystallography Open Database"}, "values": {"refractive_index_at_long_wavelengths": 1.45, "electronic_permittivity": 2.11, "refractive_index_at_589_nm": 1.46, "abbe_number": 69, "onset_of_direct_absorption_at_1_per_μm_eV": 6.74, "onset_above_band_gap_eV": 1.44, "onset_of_direct_absorption_at_10_per_μm_eV": 6.8, "direct_absorption_at_589_nm_per_μm": 0, "efficiency_of_an_ideal_solar_cell_0.5_μm_thick_by_direct_absorption_percent": 0.0}, "ground_state": {"method": "r²SCAN+U", "program": "dft", "energy_above_hull_meV_per_atom": 0, "magnetic_order": "ferromagnetic", "kind_of_order_is_decided_in_this_method": false}, "notes_on_the_results": {"notes": ["Every transition is moved up by 1.47 eV, which makes the least direct gap 6.45 eV, as in HSE06. The band gap in HSE06 is 5.30 eV, and without a phonon or the flip of a spin nothing is absorbed between the two.", "The transition across r²SCAN+U's least direct gap, at X, is forbidden or nearly so: its Kane energy 2|p|²/m is under 0.01 eV. The first transition at that point whose mean Kane energy is 1 eV or more lies 1.47 eV higher.", "Up to 13 eV, the mean ε₂, smoothed, has peaks of 2.1 at 7.0 eV, 1.7 at 8.0 eV, 2.2 at 9.2 eV and 2.4 at 12.7 eV.", "The remaining notes are on the crystal's structure and ground state.", "The magnetic order is undecided, since the lowest states are too close to rank with confidence.", "The gap depends on the order: in r²SCAN+U and on the same k-points, another state, with opposed spins and no net moment, has a gap that is 0.12 eV wider."]}, "run_times": {"this_property": ["HSE06 single point with band energies (10 atoms, 3×3×3 k-mesh, bands at 3 k-points, spin-polarised): 19 s on 16 vCPUs (AMD EPYC).", "r²SCAN+U single point with independent-particle optics, 2 runs (10 atoms, 6×6×6 k-mesh, spin-polarised): 17 s (1 k-point for the optics, 27 empty bands) and 91 s (41 empty bands) on 4 vCPUs (AMD EPYC).", "Together these used 12 vCPU-minutes."]}}